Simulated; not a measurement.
{"formula": "PbTiO3", "space_group": "P4mm", "property": "a dopant's or impurity's charge states, levels and formation energy", "of": {"defect": "Al on Pb's site"}, "series": ["Guests on Pb's site in PbTiO3 (P4mm)", "Al on Pb's site in different crystals"], "results": {"r²SCAN": {"method": {"name": "r²SCAN supercell at one k-point, searched from several starting structures in PBEsol, corrected for its size, and set against HSE06's band edges, with the energies of the states that are stable or nearly so from a larger supercell of 115 atoms", "program": "VASP 6.6.1 for the supercells and the alignment of the band edges, and our DFT code for the host's permittivities, gap in HSE06 and competing phases, with our own scripts for the search, the relaxations and the size correction", "known_error": "As it's run here, 23 levels of single acceptors were 0.20 eV from measured ones on average, or 48% of their mean depth, and mostly too deep. It gave no value for 1 more, which may be the harder ones. The tests of the method as it's run here weren't blind: the calculation, and our rules for which values count, were refined after results on those cases had been seen, though nothing was fitted to them. With earlier builds and no larger supercell, a blind test missed our pass mark on 15 acceptors, whose depths were 0.20 eV from measured ones on average (75% of the mean depth), and mostly too large. Formation energies were checked only for 8 interstitial 3d metals in Si, and were 0.43 eV (16%) from measured ones on average, and mostly too low.", "formation_energies": "They are VASP's, all lowered by 0.04 eV, which is our DFT code's difference from it on single points at a charge of +1, each with its own elements. That is because VASP's PAW files here are lighter."}, "values": {"host_band_gap_in_HSE06_eV": 3.06, "stable_charges": [1, 0], "further_charges_may_be_stable": true, "transition_levels": [{"charges": "+1/0", "rests_on": "the carrier's orbital in the distorted cell without it, which avoids self-interaction", "above_valence_band_eV": 2.88, "below_conduction_band_eV": 0.18}], "formation_energy_with_fermi_level_at_valence_band_top_eV": {"+1": 0.1, "0": 2.98}, "formation_energy_with_fermi_level_in_mid_gap_eV": 1.63, "growth_for_these_energies": {"favours_the_defect": "most", "chemical_potentials_from_elements_at_0_K_eV": {"Al": -4.23, "Pb": 0.0}, "in_equilibrium_with": ["elemental Pb", "solid PbTi₃O₇ from the Materials Project", "solid Al₂O₃ from the Materials Project"]}, "unpaired_electrons": {"+1": 0, "0": 1}}, "bader_charges": {"method": "Bader's partition of r²SCAN's density in our DFT code, on VASP's structures and spins, in units of e. They are usually much smaller than formal charges.", "by_the_cell's_charge": {"+1": {"guest": 2.56, "atom_that_it_replaces": 1.43, "nearest_neighbours": [{"element": "O", "count": 4, "mean_charge": -1.46, "in_the_perfect_crystal": -1.27}]}}}, "second_code": {"method": "Our DFT code repeated the stable states in r²SCAN as single points on VASP's structures and spins, with its own PAW files and its own energies of the elements. It then searched each for a lower electronic state, with the spin free and the atoms held. The structures, the band edges, any change in a larger supercell and any hydrogen-like estimate are taken from the first calculation, so those aren't checked. For a localised carrier only the closed shell at its structure was repeated, since its energy is taken from that.", "levels_above_valence_band": {"(+1/0)": {"VASP_eV": 2.88, "dft_eV": 2.92, "difference_as_percent_of_the_gap": 1.3}}, "formation_energy_from_the_elements_in_mid_gap": {"VASP_eV": -2.56, "dft_eV": -2.6, "difference_as_percent": -1.7}, "search_by_charge": {"+1": "It found no state more than 0.05 eV lower."}}}, "HSE06": {"method": {"name": "HSE06 supercell at one k-point, with the atoms relaxed from where r²SCAN left them after a search in PBEsol, and corrected for its size, with r²SCAN's changes of energy in a larger supercell of 115 atoms", "program": "Our DFT code, after the semilocal runs in VASP 6.6.1, with our own scripts for the search, the relaxations and the size correction", "known_error": "As it's run here, 22 levels of single acceptors were 0.12 eV from measured ones on average, or 29% of their mean depth. It gave no value for 2 more, which may be the harder ones. The tests of the method as it's run here weren't blind: the calculation, and our rules for which values count, were refined after results on those cases had been seen, though nothing was fitted to them."}, "values": {"host_band_gap_eV": 3.12, "stable_charges": [1, 0], "further_charges_may_be_stable": true, "transition_levels": [{"charges": "+1/0", "above_valence_band_eV": 2.81, "below_conduction_band_eV": 0.31}]}}, "DD-RSH-CAM": {"method": {"name": "DD-RSH-CAM supercell at one k-point, with the atoms relaxed from where r²SCAN left them after a search in PBEsol, and corrected for its size, with r²SCAN's changes of energy in a larger supercell of 115 atoms", "program": "Our DFT code, after the semilocal runs in VASP 6.6.1, with our own scripts for the search, the relaxations and the size correction", "known_error": "As it's run here, 20 levels of single acceptors were 0.53 eV from measured ones on average, or 122% of their mean depth, and mostly too deep. We count that as a miss. It gave no value for 4 more, which may be the harder ones. The tests of the method as it's run here weren't blind: the calculation, and our rules for which values count, were refined after results on those cases had been seen, though nothing was fitted to them."}, "values": {"host_band_gap_eV": 3.86, "stable_charges": [1, 0], "further_charges_may_be_stable": true, "transition_levels": [{"charges": "+1/0", "above_valence_band_eV": 2.86, "below_conduction_band_eV": 1.0}]}}}, "agreement": "The functionals r²SCAN, HSE06 and DD-RSH-CAM agree that this defect can turn positive (a donor level), and that it is stable at a charge of +1 and 0. A level counts here however deep it is, and needn't dope the crystal. Further charges may be stable in each. The one level that can be compared is (+1/0): r²SCAN, HSE06 and DD-RSH-CAM put it 94%, 90% and 74% of the way up their gaps, and differ by 20% of the gap. These results aren't independent: the hybrids start from r²SCAN's structures and spins, or from each other's, and try no other charge, and r²SCAN takes HSE06's band edges.", "formation_energy_from_the_elements_in_mid_gap": {"about": "The guest comes from its element at 0 K, and any atom that it replaces returns to its own, so no compound limits their chemical potentials. The Fermi level is in the middle of HSE06's gap, and each method has its own lowest charge there. The elements have r²SCAN's structures and magnetic orders in each method, but for weak moments and moves worth under 0.05 eV, and any change that r²SCAN found in a larger supercell is added in each. Unless it's noted otherwise, the r²SCAN and rev-vdW-DF2 values are VASP's, shifted by our DFT code's difference from it on single points in r²SCAN. The HSE06 value comes from the same code and supercells as its levels, with no dispersion forces. The rev-vdW-DF2 value comes from single points in VASP on r²SCAN's structures and spins, at each charge within 0.5 eV of the lowest in r²SCAN. HSE06's and rev-vdW-DF2's formation energies haven't been checked against measurements.", "r²SCAN": {"program": "VASP, shifted towards our DFT code", "charge": 1, "energy_eV": -2.6}, "HSE06": {"program": "our DFT code", "charge": 1, "energy_eV": -3.01, "by_charge_with_fermi_level_at_valence_band_top_eV": {"+1": -4.57, "0": -1.76}}, "rev-vdW-DF2": {"program": "VASP, shifted towards our DFT code", "charge": 1, "energy_eV": -2.32}, "agreement": {"on_the_sign": "they agree", "spread_eV": 0.69, "spread_as_percent_of_the_mean_size": 26}}, "explaining_quantities": {"about": "These are for the first supercell, and the charges that came out stable, except those whose energy is only an estimate. Each functional relaxes from the last one's structure, and stops once it's predicted to gain under 8 meV more (16 in r²SCAN, after its first step), so distances may be a few hundredths of an Å off its own minimum, or still the last one's. One k-point can split bonds that should be equal, by as much as 6% for a soft centre in a narrow gap, and so a splitting of that size doesn't show a real distortion. A guest's move off its site may be false too. Orbitals are Kohn–Sham ones at the supercell's one k-point, which misses the band edges, and count from that functional's own valence-band top with no correction for the cell's charge, so they aren't transition levels. The nearest atoms needn't all be bonded.", "host_band_edges_on_r²SCAN's_structure_with_the_mean_potentials_aligned": {"r²SCAN": {"valence_band_top_eV": 0.0, "conduction_band_bottom_eV": 2.14}, "HSE06": {"valence_band_top_eV": -0.37, "conduction_band_bottom_eV": 2.69}}, "host_static_permittivity_in_r²SCAN_principal_values": [16.8, 52.2, 52.2], "r²SCAN": {"moments_and_shares": "within VASP's atomic spheres", "nearest_atoms_of_the_replaced_atom_Å": {"O": [2.49, 2.48, 2.49, 2.49, 2.8, 2.8, 2.81, 2.81]}, "by_charge": {"+1": {"nearest_atoms_Å": {"O": [1.8, 1.8, 1.8, 1.8], "Ti": [2.9, 2.91, 2.91, 2.91]}, "guest_off_its_site_Å": 1.3, "largest_move_of_a_host_atom_Å": 0.15, "the_cell's_moment_μB": 0, "highest_filled_orbital": {"eV": -0.55, "percent_on_the_guest": 0}, "lowest_empty_orbital": {"eV": 2.16, "percent_on_the_guest": 0}}, "0": {"nearest_atoms_Å": {"O": [1.8, 1.8, 1.8, 1.8], "Ti": [2.89, 2.9, 2.9, 2.9]}, "guest_off_its_site_Å": 1.32, "largest_move_of_a_host_atom_Å": 0.16, "percent_of_the_trapped_carrier_on_the_guest": 0}}}, "HSE06": {"moments_and_shares": "Hirshfeld's and Voronoi's, in our DFT code", "nearest_atoms_of_the_replaced_atom_Å": {"O": [2.46, 2.46, 2.46, 2.46, 2.82, 2.82, 2.82, 2.82]}, "by_charge": {"+1": {"nearest_atoms_Å": {"O": [1.79, 1.8, 1.79, 1.8], "Ti": [2.9, 2.9, 2.91, 2.91]}, "guest_off_its_site_Å": 1.3, "largest_move_of_a_host_atom_Å": 0.14, "the_cell's_moment_μB": 0, "highest_filled_orbital": {"eV": -0.6, "percent_on_the_guest": 0}, "lowest_empty_orbital": {"eV": 3.19, "percent_on_the_guest": 0}}, "0": {"nearest_atoms_Å": {"O": [1.79, 1.79, 1.8, 1.8], "Ti": [2.89, 2.89, 2.91, 2.91]}, "guest_off_its_site_Å": 1.31, "largest_move_of_a_host_atom_Å": 0.17, "the_cell's_moment_μB": 1, "moment_on_the_guest_μB": 0.01, "highest_filled_orbital": {"eV": 1.9, "percent_on_the_guest": 1}, "lowest_empty_orbital": {"eV": 3.27, "percent_on_the_guest": 0}}}}, "DD-RSH-CAM": {"moments_and_shares": "Hirshfeld's and Voronoi's, in our DFT code", "nearest_atoms_of_the_replaced_atom_Å": {"O": [2.45, 2.45, 2.45, 2.45, 2.83, 2.83, 2.83, 2.83]}, "by_charge": {"+1": {"nearest_atoms_Å": {"O": [1.78, 1.78, 1.78, 1.78], "Ti": [2.89, 2.89, 2.9, 2.9]}, "guest_off_its_site_Å": 1.32, "largest_move_of_a_host_atom_Å": 0.15, "the_cell's_moment_μB": 0, "highest_filled_orbital": {"eV": -0.59, "percent_on_the_guest": 0}, "lowest_empty_orbital": {"eV": 3.93, "percent_on_the_guest": 0}}, "0": {"nearest_atoms_Å": {"O": [1.78, 1.78, 1.79, 1.79], "Ti": [2.88, 2.88, 2.89, 2.9]}, "guest_off_its_site_Å": 1.34, "largest_move_of_a_host_atom_Å": 0.19, "the_cell's_moment_μB": 1, "moment_on_the_guest_μB": 0.01, "highest_filled_orbital": {"eV": 1.14, "percent_on_the_guest": 0}, "lowest_empty_orbital": {"eV": 3.99, "percent_on_the_guest": 0}}}}}, "structure": {"host": {"relaxed_in": "r²SCAN", "relaxed_by": "our DFT code", "cell": {"a": 3.842, "c": 4.483}, "sites": [["Pb", "1a", 0, 0, 0], ["Ti", "1b", 0.5, 0.5, 0.4515], ["O", "1b", 0.5, 0.5, 0.8398], ["O", "2c", 0.5, 0, 0.3487]], "starting_structure": "a measured one from the Crystallography Open Database"}, "defect_in_r²SCAN": {"supercell_vectors_Å": [[7.685, -3.842, 4.483], [3.842, 7.685, -4.483], [-3.842, 7.685, 4.483]], "the_16_nearest_atoms_from_the_guest_by_charge_Å": {"+1": [["O", 0.0, 1.78, 0.25], ["O", 1.78, 0.0, 0.25], ["O", -1.78, 0.0, 0.25], ["O", 0.0, -1.78, 0.25], ["Ti", 2.0, -1.97, 0.72], ["Ti", -1.98, -1.99, 0.74], ["Ti", 1.99, 2.0, 0.71], ["Ti", -1.99, 2.0, 0.73], ["Pb", 0.02, 0.02, 3.29], ["O", -1.95, -1.96, -1.95], ["O", -1.96, 1.97, -1.95], ["O", 1.98, -1.96, -1.94], ["O", 1.99, 1.96, -1.94], ["O", 1.96, 1.95, 2.47], ["O", 1.96, -1.94, 2.48], ["O", -1.93, 1.96, 2.49]], "0": [["O", 1.78, -0.02, 0.24], ["O", -0.02, 1.78, 0.24], ["O", -1.78, 0.0, 0.23], ["O", -0.01, -1.78, 0.23], ["Ti", -1.99, -1.98, 0.72], ["Ti", 1.97, 1.97, 0.79], ["Ti", 2.02, -1.96, 0.71], ["Ti", -1.96, 2.02, 0.71], ["Pb", 0.04, 0.04, 3.28], ["O", -1.93, -1.93, -1.99], ["O", 1.99, -1.94, -1.96], ["O", -1.93, 2.0, -1.97], ["O", 1.99, 1.97, -1.96], ["O", 1.99, -1.91, 2.46], ["O", -1.92, 1.99, 2.46], ["O", -1.97, -1.93, 2.47]]}}}, "notes": {"on all the methods": ["Charges from +1 to −1 were calculated, in a supercell of 60 atoms whose images lie 9.7 Å apart. There, at one mean-value k-point, away from Γ, VASP relaxed 21 defect structures with PBEsol, and then, with r²SCAN, the best at each charge that the defect held. A relaxation stops, often at its first step in the second functional, once it is predicted to gain under 4 meV more in the first or 8 meV in the second (16 after its first step), and that gain is counted. One that runs out of steps may have up to 50 meV left. The size correction (after Kumagai and Oba) uses a static permittivity of 17 to 52 by axis. Of the structures in PBEsol, 12 began from random distortions, at a charge of +1. Where PBEsol left other forms near the best there, the lowest few were relaxed in r²SCAN too. That stage found no clearly lower state that is counted.", "Only the nearest neighbours are listed, so longer bonds may be left out.", "Every value leaves out spin–orbit coupling, which in r²SCAN narrows the host's gap by 0.02 eV (1%).", "The host was relaxed with its symmetry kept. On a coarser k-mesh that both codes took, VASP's gap with the supercell's PAW files differs from our DFT code's in HSE06 by −0.065 eV (−2.1%), and in DD-RSH-CAM by −0.062 eV (−1.7%). The conduction-band bottom is set by our DFT code's gap, so depths below it from VASP's cells would change by as much against VASP's own.", "DD-RSH-CAM's share of exact exchange comes from the electronic permittivity in r²SCAN, and wasn't made self-consistent. Fitted to the screening in the random-phase approximation on r²SCAN's bands, its inverse range is 1.40 Å⁻¹.", "The search can still miss a lower structure. In 91 settled defects of a random sample, twelve further random starting structures at each charge that they held lowered the least energy at some Fermi level by over 0.1 eV in 11, in r²SCAN's first supercell. The median of those falls was 0.4 eV (17% of the gap), and the largest 1.9 eV. Counting unstable charges too, 27 of 424 states fell by over 0.1 eV. This record's values include no such further random structures.", "To scale any error here, 0.1 eV is 3.3% of this crystal's gap in HSE06. The tests and other runs of ours that the methods' notes cite mostly used earlier builds of the programs."], "on r²SCAN": ["Aligned by the mean electrostatic potential, HSE06's valence-band top lies 0.37 eV below r²SCAN's, and its conduction-band bottom 0.55 eV above r²SCAN's, whose gap is 2.14 eV with the supercell's settings. Unless it is said below, a deep level stays put while those edges move, so its depth changes by that edge's shift.", "With r²SCAN, VASP also relaxed the states that are stable or nearly so in a larger supercell, of 115 atoms whose images lie 12.2 Å apart, and corrected them likewise. That changed their energies by −0.05 eV at +1 and −0.08 eV at 0 with the electron trapped. The results include those changes, while the structures are the first cell's. Any other charge takes the change of the nearest one that was repeated without a trapped carrier. Counting from the valence-band top, the first cell alone gave (+1/0) at 2.91 eV.", "At the level (+1/0) the electron is localised on a single Ti (one with 6 O neighbours), though it is at the point of spreading. Its energy is taken from the orbital that it fills, in the distorted cell with that orbital empty, since r²SCAN would spread it out, and moves with the conduction-band bottom from r²SCAN to HSE06. It isn't known whether the defect can turn negative, since no starting structure put a second electron into the first one's distortion.", "At a charge of +1, it has 4 O at 1.80 Å, where Pb had 8 O at 2.48 to 2.81 Å (of which 4 O are now 3.39 Å away), and lies 1.3 Å off the site. At a charge of 0 the defect has the localised electron. 71% of its orbital is on one Ti, with 12% in all on two more Ti nearby. The first Ti's 6 bonds to O, of 1.76 to 2.66 Å, lengthen by between 0.02 and 0.12 Å.", "These further numbers aren't settled. The distortion that traps the electron costs 0.79 eV, so that its light would peak at 2.09 eV.", "O₂ is taken as no richer than at 1000 K and 1 bar, and all else is at 0 K.", "In such a compound of Pb and Ti, HSE06's gap may be too wide as well as too narrow, and the levels' depths err with it. The edges' error also passes into the formation energies of charged states, and of those with a shallow or localised carrier.", "The chemical potentials rest on energies at 0 K in r²SCAN, by our DFT code, of the elements, the host and any competing phases, each relaxed within its symmetry and searched for lower magnetic states in small cells. Those phases were picked from lists of known and predicted crystals by earlier calculations and learned potentials' estimates, so one may have been missed. Unmeasured cells that seem to be only the host with a little of the guest weren't counted."], "on HSE06": ["Our DFT code then relaxed the perfect cell and two of the defect's structures in HSE06, on the same lattice. The perfect cell's atoms moved by up to 0.04 Å, which gained 0.22 eV, and the defect's structures were given the same moves beforehand. The valence-band top and the gap of 3.12 eV are HSE06's by our DFT code for the crystal's own cell, whose atoms were relaxed likewise, but on a k-mesh and with its symmetry kept. That widened the gap by 0.06 eV.", "At each structure's end our DFT code searched for a lower electronic state, with the net spin free. The atoms were held in that search, so it can miss a state that is lower only once they have moved. For the states that count it found none more than 0.03 eV lower.", "With r²SCAN, VASP also relaxed the states that are stable or nearly so in a larger supercell, of 115 atoms whose images lie 12.2 Å apart, and corrected them likewise. That changed their energies by −0.05 eV at +1 and −0.08 eV at 0. HSE06 wasn't run in that cell, and its energies at those charges are given the same changes. Any other charge takes the change of the nearest one that was repeated without a trapped carrier. Where its own electron is spread and not trapped, that state takes the change of the one without it.", "As the Fermi level rises through the gap, the defect's charge goes from +1 to 0. (+1/0) lies 2.81 eV above the valence-band top and 0.31 eV below the conduction-band bottom. No negative state was found to be stable in the gap (but no starting structure put a second electron into the first one's distortion).", "Counting from the valence-band top, the study from r²SCAN's energies, in HSE06's gap of 3.06 eV on r²SCAN's structure, has (+1/0) at 2.88 eV. That study's energy at a charge of 0 isn't plain r²SCAN's, whose self-interaction tends to spread a carrier. The trapped electron's energy is taken from its orbital, as calculated in the same structure without that carrier.", "At a charge of 0, with one unpaired electron and 78% of the atoms' spin on one Ti, it has 4 O at 1.80 Å, where Pb had 8 O at 2.45 to 2.83 Å (of which 4 O are now 3.43 to 3.47 Å away), and lies 1.3 Å off the site. At a charge of +1, it has 4 O at 1.79 Å, where Pb had 8 O at 2.45 to 2.83 Å (of which 4 O are now 3.43 Å away), and lies 1.3 Å off the site.", "The defect's own relaxation in HSE06 gained 0.02 eV at +1 and 0.06 eV at 0.", "In such a compound of Pb and Ti, HSE06's gap may be too wide as well as too narrow, and the levels' depths err with it."], "on DD-RSH-CAM": ["Our DFT code then relaxed the perfect cell and two of the defect's structures in DD-RSH-CAM, on the same lattice. The perfect cell's atoms moved by up to 0.05 Å, which gained 0.43 eV, and the defect's structures were given the same moves beforehand. The valence-band top and the gap of 3.86 eV are DD-RSH-CAM's by our DFT code for the crystal's own cell, whose atoms were relaxed likewise, but on a k-mesh and with its symmetry kept. That widened the gap by 0.10 eV. DD-RSH-CAM's share of exact exchange falls from 100% at short range to 17% at long range, which is the inverse of the crystal's electronic permittivity, and is half way between at 0.3 Å. Where a band edge is made of d levels whose shell isn't full, DD-RSH-CAM's gap can be far too wide: by 1 to 3 eV in the monoxides from MnO to NiO (Liu et al., 2020, J. Phys.: Condens. Matter 32, 015502). In our tests it is 0.7 eV too wide in TiO₂, whose shell is empty, and in LiCoO₂, whose cobalt has no moment, it is 6.5 eV where HSE06 gives 4.2.", "At each structure's end our DFT code searched for a lower electronic state, with the net spin free. The atoms were held in that search, so it can miss a state that is lower only once they have moved. For the states that count it found none more than 0.03 eV lower.", "With r²SCAN, VASP also relaxed the states that are stable or nearly so in a larger supercell, of 115 atoms whose images lie 12.2 Å apart, and corrected them likewise. That changed their energies by −0.05 eV at +1 and −0.08 eV at 0. DD-RSH-CAM wasn't run in that cell, and its energies at those charges are given the same changes. Any other charge takes the change of the nearest one that was repeated without a trapped carrier. Where its own electron is spread and not trapped, that state takes the change of the one without it.", "As the Fermi level rises through the gap, the defect's charge goes from +1 to 0. (+1/0) lies 2.86 eV above the valence-band top and 1.00 eV below the conduction-band bottom. No negative state was found to be stable in the gap (but no starting structure put a second electron into the first one's distortion).", "Counting from the valence-band top, the study from r²SCAN's energies, in HSE06's gap of 3.1 eV, has (+1/0) at 2.88 eV. That puts (+1/0) 0.18 eV below HSE06's conduction-band bottom. That study's energy at a charge of 0 isn't plain r²SCAN's, whose self-interaction tends to spread a carrier. The trapped electron's energy is taken from its orbital, as calculated in the same structure without that carrier.", "At a charge of 0, with one unpaired electron and 83% of the atoms' spin on one Ti, it has 4 O at 1.79 Å, where Pb had 8 O at 2.44 to 2.84 Å (of which 4 O are now 3.47 to 3.51 Å away), and lies 1.3 Å off the site. At a charge of +1, it has 4 O at 1.78 Å, where Pb had 8 O at 2.44 to 2.84 Å (of which 4 O are now 3.46 Å away), and lies 1.3 Å off the site.", "The defect's own relaxation in DD-RSH-CAM gained 0.03 eV at +1 and 0.12 eV at 0."]}, "run_times": ["HSE06 single point, with a search for lower states, in our DFT code (60 atoms): 646 s on 8 vCPUs (Intel Xeon).", "HSE06 relaxation, with a search for lower states, in our DFT code, 3 runs (60 atoms): 222 to 629 s each on 8 vCPUs (AMD EPYC, Intel Xeon).", "HSE06 band edges of the host in our DFT code (5 atoms): 8 s on 16 vCPUs (AMD EPYC).", "HSE06 relaxation of the host's own cell in our DFT code (5 atoms): 46 s on 8 vCPUs (Intel Xeon).", "HSE06 band edges of the host in our DFT code (5 atoms): 23 s on 8 vCPUs (Intel Xeon).", "DD-RSH-CAM single point, with a search for lower states, in our DFT code (60 atoms): 418 s on 8 vCPUs (AMD EPYC).", "DD-RSH-CAM relaxation, with a search for lower states, in our DFT code, 3 runs (60 atoms): 459 to 2,463 s each on 8 vCPUs (AMD EPYC, Intel Xeon).", "DD-RSH-CAM band edges of the host in our DFT code (5 atoms): 13 s on 16 vCPUs (AMD EPYC).", "DD-RSH-CAM relaxation of the host's own cell in our DFT code (5 atoms): 74 s on 8 vCPUs (Intel Xeon).", "DD-RSH-CAM band edges of the host in our DFT code (5 atoms): 29 s on 8 vCPUs (AMD EPYC).", "HSE06 single point of a reference in our DFT code, 2 runs (1 atoms): 11 to 18 s each on 8 vCPUs (AMD EPYC).", "r²SCAN single point, with a search for lower states, in our DFT code, 3 runs (60 atoms): 49 to 72 s each on 8 vCPUs (Intel Xeon).", "r²SCAN single point of a reference in our DFT code, 2 runs (1 atoms): 3 to 4 s each on 8 vCPUs (AMD EPYC)."]}